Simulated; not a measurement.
{"formula": "Na3AgS2", "space_group": "Ibam", "property": "dielectric response", "method": {"name": "r²SCAN perturbation theory, at 0 K", "program": "dft", "known_error": "In our tests against measurements, in r²SCAN, electronic permittivities under 5, in transition metals' compounds, were typically 10% off (4 crystals), and static ones under 20 were 4% off (85, mostly measured at room temperature)."}, "notes": ["The indices and the reflectance, at normal incidence, hold well below the gap and above the vibrations, and the polarisability is by Clausius and Mossotti's relation. A single permittivity is a mean over directions, and the single index and the reflectance follow from the mean electronic permittivity. The principal indices are listed lowest first, and the birefringence is their spread.", "Tensors have x along a and y in the plane of a and b, and a Born tensor is that of the atom at its site's listed position, with a row for each direction of the field. An element's sites are numbered in the structure's order.", "The listed frequencies are harmonic, at Γ and transverse, with each degenerate set given once. Stability away from Γ wasn't calculated.", "The remaining notes are on the crystal's structure and ground state.", "r²SCAN puts Cu's and Ag's filled d levels too high, so such a compound's gap is typically 0.6 to 1.1 eV too narrow, and can close."], "caution": "The crystal's structure or ground state is in some doubt; see the notes after the results.", "structure": {"cell": {"a": 6.4, "b": 12.566, "c": 6.876}, "sites": [["Na", "4a", 0, 0, 0.25], ["Na", "8g", 0, 0.2665, 0.25], ["Ag", "4d", 0.5, 0, 0], ["S", "8j", 0.2302, 0.1313, 0]], "relaxed_in": "r²SCAN", "starting_structure": "a measured one from the Crystallography Open Database"}, "values": {"static_permittivity": 6.41, "electronic_permittivity": 3.8, "ionic_permittivity": 2.61, "refractive_index": 1.95, "principal_refractive_indices": [1.933, 1.957, 1.958], "birefringence": 0.025, "reflectance_below_the_gap": 0.104, "electronic_polarisability_Å3_per_formula_unit": 15.9, "static_permittivity_tensor": [[6.47, 0, 0], [0, 6.57, 0], [0, 0, 6.18]], "electronic_permittivity_tensor": [[3.83, 0, 0], [0, 3.83, 0], [0, 0, 3.74]], "born_charges_e": [{"site": "Na1", "mean": 0.99, "tensor": [[1.19, 0, 0], [0, 0.76, 0], [0, 0, 1.02]]}, {"site": "Na2", "mean": 1.04, "tensor": [[0.92, 0, -0.18], [0, 1.19, 0], [0, 0, 1.01]]}, {"site": "Ag", "mean": 0.48, "tensor": [[0.59, -0.61, 0], [-0.63, 0.48, 0], [0, 0, 0.36]]}, {"site": "S", "mean": -1.77, "tensor": [[-1.81, 0.27, 0], [0.25, -1.81, 0], [0, 0, -1.7]]}], "infrared_active_frequencies_cm-1": [65, 68, 74, 109, 118, 122, 141, 154, 195, 211, 226, 229, 246, 310, 313], "permittivity_that_each_adds": [0.0, 0.01, 0.01, 0.17, 0.2, 0.1, 0.01, 0.05, 0.4, 0.25, 0.32, 0.66, 0.11, 0.19, 0.13], "other_optical_frequencies_cm-1": [31, 116, 125, 132, 138, 139, 145, 165, 174, 182, 208, 213, 215, 220, 237, 254, 277, 290], "highest_polar_longitudinal_frequency_cm-1": 339}, "ground_state": {"method": "r²SCAN", "program": "dft", "energy_above_hull_meV_per_atom": 0, "magnetic_order": "none"}, "notes_on_the_results": {"notes": ["Of the 2.61 that the ions add to the mean permittivity, 0.66 comes from the vibration at 229 cm⁻¹ (kinetic energy 51% S and 49% Na), 0.40 from that at 195 cm⁻¹ (75% Na and 24% S) and 0.32 from that at 226 cm⁻¹ (60% S and 40% Na). The lowest vibration that adds 0.1 or more is at 109 cm⁻¹ (36% Na, 34% Ag and 31% S), and adds 0.17. The polar vibrations' mean frequency, weighted by what each adds and taken over inverse squares, is 182 cm⁻¹. That leaves out those under 109 cm⁻¹, which together add only 0.02.", "The lowest optical vibration's kinetic energy is 97% Ag, and the highest one's 72% S and 27% Ag.", "The structure's symmetry forbids piezoelectricity.", "The remaining notes are on the crystal's structure and ground state.", "Learned potentials relaxed some other structures of this formula and put them higher, and DFT didn't calculate them, so one may still be lower."]}, "run_times": {"this_property": ["r²SCAN DFPT Γ-point phonons, permittivity and Born charges with their ground state (12 atoms, 72 k-points, further k-points of its own for the field's response): 49 s on 16 vCPUs (Intel Xeon)."]}}